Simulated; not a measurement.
{"formula": "KLi2Cu3As2", "space_group": "R-3m", "property": "effective masses", "method": {"name": "r²SCAN without spin–orbit coupling or phonons, as the bare bands' conductivity masses, averaged over each edge's carriers at 300 K", "program": "The DFT code and BoltzTraP2 26.3.1"}, "notes": ["A carrier's mass is the harmonic mean over directions.", "The distance to the next band is the least at one k-point, among the states within 0.1 eV of the edge.", "Spin–orbit coupling splits a degenerate valence top, and can make the holes' density-of-states mass lighter.", "Coordinates of k are in the reciprocal axes of the conventional cell."], "caution": "Some of these results are doubtful; see the notes after them.", "structure": {"cell": {"a": 4.972, "c": 22.201}, "sites": [["K", "3a", 0, 0, 0], ["Li", "6c", 0, 0, 0.432], ["Cu", "9d", 0.5, 0, 0.5], ["As", "6c", 0, 0, 0.2508]], "relaxed_in": "r²SCAN", "starting_structure": "a calculated one, made by putting other elements into a structure from the Materials Project or the Crystallography Open Database and relaxing it with the learned potential PET-OMat"}, "values": {"electron_mass_mₑ": 0.19, "electron_masses_by_direction_mₑ": {"in the ab plane": 0.13, "along c": 1.9}, "electron_density_of_states_mass_mₑ": 0.34, "effective_density_of_conduction_states_at_300_K_per_cm3": 5e+18, "conduction_bottom_at": "zone-boundary point k = (0, 0, 1.5)", "distance_to_the_next_conduction_band_eV": 0.59, "hole_mass_mₑ": 0.37, "hole_masses_by_direction_mₑ": {"in the ab plane": 0.28, "along c": 1.2}, "hole_density_of_states_mass_mₑ": 0.68, "effective_density_of_valence_states_at_300_K_per_cm3": 1.4e+19, "valence_top_at": "zone-boundary point k = (0, 0, 1.5)", "distance_to_the_next_valence_band_eV": 0.0}, "ground_state": {"method": "r²SCAN", "program": "dft", "energy_above_hull_meV_per_atom": 38, "magnetic_order": "none"}, "notes_on_the_results": {"notes": ["Two bands meet at the valence top, to within 5 meV.", "HSE06 puts the conduction bottom at zone-boundary point k = (0, 0.5, 1), so the electrons' masses may differ from these.", "The gap of these bands, 0.39 eV, is well under HSE06's with spin–orbit coupling, 0.76, so a light band's mass is probably too light.", "The remaining notes are on the crystal's structure and ground state.", "In r²SCAN, a gap as narrow as this crystal's is often half the real one, or less."], "on_the_method": {"known_error": "These bands' gap is far from HSE06's, which our tests don't cover, and a light band's mass can then be off by a factor of two or more."}}, "run_times": {"this_property": ["r²SCAN single point with band energies (8 atoms, 196 k-points, bands at 42 k-points): 15 s on 4 vCPUs (Intel Xeon).", "r²SCAN single point with band energies, 5 runs (8 atoms, 196 k-points): from 6 s (bands at 249 k-points) to 19 s (bands at 255 k-points) on 16 vCPUs, summing to 52 s.", "BoltzTraP2, band interpolation and Boltzmann transport (8 atoms, 3 bands, 680 irreducible k-points): 20 s on 4 vCPUs (Intel Xeon).", "Together these used 16 vCPU-minutes."]}}